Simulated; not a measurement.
{"formula": "Ca2ZnFeSi4O12", "space_group": "C2", "property": "refractive index and optical absorption", "method": {"name": "r²SCAN+U by independent particles, moved to HSE06's gap, without excitons, local fields, phonons or spin–orbit coupling", "program": "dft", "known_error": "We have no test on magnets, and in our tests on 54 other crystals with direct gaps over 1.2 eV, it missed the refractive index measured below the gap by 3% on average."}, "notes": ["In a magnet one shift for all transitions is crude, and those within an ion's own shell, which colour many such crystals, are missing.", "The onsets share the error of HSE06's gap. In our tests on 44 magnetic insulators of 3d metals, HSE06 missed the measured gap, mostly an edge of absorption, by 0.7 eV on average, and was usually too wide.", "The remaining notes are on the crystal's structure and ground state.", "In our tests on oxides, the gap in r²SCAN with a U missed measured ones by 0.5 eV on average, and was about as often too wide as too narrow.", "r²SCAN+U can choose the wrong magnetic order, or give one to a crystal that really has none."], "caution": "Some of these results are doubtful; see the notes after them.", "values": {"refractive_index_at_long_wavelengths": 1.73, "electronic_permittivity": 3.01, "refractive_index_at_589_nm": 1.75, "refractive_index_at_589_nm_by_polarisation": {"at 34° from c": 1.74, "along b": 1.75, "at 50° from a": 1.77}, "birefringence_at_long_wavelengths": 0.032, "birefringence_at_589_nm": 0.033, "abbe_number": 58, "onset_of_direct_absorption_at_1_per_μm_eV": 5.55, "onset_above_band_gap_eV": 2.01, "onset_of_direct_absorption_at_10_per_μm_eV": 6.78, "direct_absorption_at_589_nm_per_μm": 0, "efficiency_of_an_ideal_solar_cell_0.5_μm_thick_by_direct_absorption_percent": 0.0}, "structure": {"cell": {"a": 9.825, "b": 8.993, "c": 5.261, "beta": 105.33}, "sites": [["Ca", "2a", 0, 0, 0], ["Ca", "2b", 0, 0.5988, 0.5], ["Zn", "2a", 0, 0.3922, 0], ["Fe", "2b", 0, 0.2059, 0.5], ["Si", "4c", 0.2124, 0.705, 0.0168], ["Si", "4c", 0.2131, 0.89, 0.5185], ["O", "4c", 0.1174, 0.3891, 0.3956], ["O", "4c", 0.1186, 0.2093, 0.9032], ["O", "4c", 0.138, 0.5495, 0.9254], ["O", "4c", 0.1377, 0.0445, 0.427], ["O", "4c", 0.1491, 0.8165, 0.7543], ["O", "4c", 0.1509, 0.7782, 0.2561]], "relaxed_in": "r²SCAN+U (U = 2.5 eV on Fe)", "starting_structure": "a calculated one from the Materials Project"}, "ground_state": {"method": "r²SCAN+U", "program": "dft", "energy_above_hull_meV_per_atom": 6, "magnetic_order": "antiferromagnetic"}, "notes_on_the_results": {"notes": ["Every transition is moved up by 0.51 eV, which makes the least direct gap 3.54 eV, as in HSE06. That is also its band gap.", "The transition across r²SCAN+U's least direct gap is forbidden or nearly so: its Kane energy 2|p|²/m is under 0.01 eV. The first transition at that point whose mean Kane energy is 1 eV or more lies 2.74 eV higher.", "Direct absorption that is under 1 per μm, but can still matter in a thick piece, begins at the least direct gap of 3.54 eV.", "Some polarisation reaches 1 per μm at 5.52 eV, but from 5.73 to 5.92 eV none does, and only at 5.98 eV do they all. The first polarisation lies at 21° from a and the last at 40° from a, 60° apart. In between, the strongest absorption falls back to 0.57 per μm, at 5.84 eV.", "Up to 11 eV, the mean ε₂, smoothed, has a peak of 3.6 at 10.2 eV.", "A weaker band lies below the main absorption, and the onset at 1 per μm may be either's."]}, "run_times": {"this_property": ["HSE06 single point with band energies (40 atoms, 16 k-points, bands at 5 k-points, spin-polarised): 2.3 min on 16 vCPUs (AMD EPYC).", "r²SCAN+U single point with independent-particle optics, 2 runs (40 atoms, 90 k-points, spin-polarised): 1.9 min (1 k-point for the optics, 89 empty bands) and 27 min (134 empty bands) on 16 vCPUs (AMD EPYC).", "Together these used 8.3 vCPU-hours."]}}